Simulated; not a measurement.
{"formula": "Lu2RhIr", "space_group": "Fm-3m", "property": "orbital make-up of the electronic states", "method": {"name": "r²SCAN, with Löwdin's projections of the states", "program": "our DFT code", "known_error": "In our tests on 61 crystals, our DFT code and VASP agreed within 0.05 eV on a centre and 1 point on a share nine times in ten, but another choice of orbitals often changes a share by 10 to 60% of itself, and typically moves a centre by 0.1 eV, or by 0.3 for an early metal's d and 0.7 for a metal's p."}, "notes": ["Our DFT code projects the states on free atoms' orbitals, made orthogonal by Löwdin's method, and our own script averages over energy, so counts and shares are approximate.", "A shell's centre is the mean energy of the middle 80% of its filled states, over all its element's atoms, and its marks are the means around their 10% and 90% points. Its count includes its share of the bonds, so a formally empty shell has one too.", "Energies are from the Fermi level, and states are counted down to −12 eV, or −17 for Lu 5d. A shell may have gaps between its marks, so its centre is a mean and needn't be a level. Weight in a distant band can pull a mark far out, and the centre too.", "Densities of states are of both spins, and are converged to about 5%, except beside narrow peaks and in dips. Those at the Fermi level are averaged over about 0.1 eV, so beside a steep edge they take in its tail.", "The rest of the states lies in shells that aren't named, such as most elements' outer s, or in no orbital, as between the atoms. Most metals' empty p shells aren't projected on, so their neighbours' counts and shares take in part of that weight.", "The d shell of Lu is wide enough to take in part of the neighbours' states, so its weight in the filled states and at the Fermi level can be too high.", "r²SCAN puts Lu's filled 4f levels too high, so their centre is too shallow.", "These states are calculated without spin–orbit coupling, which would split Ir 5d and Lu 4f."], "values": {"filled_shells": {"Lu 5d": {"electrons_per_atom": 2.1, "centre_eV": -2.9, "lower_mark_eV": -4.6, "upper_mark_eV": -0.9}, "Lu 4f": {"electrons_per_atom": 14.0, "centre_eV": -4.35, "lower_mark_eV": -4.5, "upper_mark_eV": -4.2}, "Rh 4d": {"electrons_per_atom": 8.4, "centre_eV": -2.53, "lower_mark_eV": -4.0, "upper_mark_eV": -1.4}, "Ir 5d": {"electrons_per_atom": 8.0, "centre_eV": -2.77, "lower_mark_eV": -4.2, "upper_mark_eV": -1.6}}, "states_at_the_fermi_level_per_eV_per_atom": 0.3, "mean_states_per_eV_per_atom_in_ranges_from_the_fermi_level": {"−1.5 to 0 eV": 0.45, "−0.3 to 0 eV": 0.28, "0 to 0.3 eV": 0.33, "0 to 1.5 eV": 0.48}, "shares_at_the_fermi_level_percent": {"Rh 4d": 39, "Lu 5d": 28, "Ir 5d": 17, "the rest": 16}, "states_at_the_fermi_level_per_eV_per_atom_of_its_element": {"Lu 5d": 0.16, "Lu 4f": 0.001, "Rh 4d": 0.46, "Ir 5d": 0.2}}, "structure": {"cell": {"a": 6.667}, "sites": [["Lu", "8c", 0.25, 0.25, 0.25], ["Rh", "4a", 0, 0, 0], ["Ir", "4b", 0.5, 0.5, 0.5]], "relaxed_in": "r²SCAN", "starting_structure": "a calculated one from the Materials Project"}, "ground_state": {"method": "r²SCAN", "program": "our DFT code", "energy_above_hull_meV_per_atom": 0, "magnetic_order": "none"}, "notes_on_the_results": {"notes": ["Within 1.5 eV of the Fermi level the density of states, per eV and atom and averaged over about 0.1 eV, is highest (1.16) at the lower end of that range. Within 1.5 eV of the Fermi level it is lowest (0.26) at −0.30 eV."]}, "run_times": {"this_property": ["Our DFT code, r²SCAN single point with density of states (4 atoms, 9×9×9 k-mesh, 17×17×17 k-mesh for the density of states): 42 s on 4 vCPUs (Intel Xeon)."]}}